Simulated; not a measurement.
{"formula": "La2RhTl8", "space_group": "P4/mmm", "property": "relaxed structure and formation energy", "method": {"name": "r²SCAN", "program": "our DFT code", "known_error": "On alloys and other crystals with few anions or none in our tests, it missed measured formation enthalpies by 0.05 eV per atom and volumes by 1.5% on average. Its competing phases and elements may have used any of our builds. Put on one zero, their energies agreed within 0.13 meV per atom in nine of ten, but about one magnetic run in fifty ended in another state."}, "notes": ["A learned potential took the relaxation's first steps, and DFT finished it. No distortion of lower symmetry was looked for, except any that an order of spins or orbitals brings, so the crystal may be unstable against one.", "The values with spin–orbit coupling rest on a further run, with no atom moved. All the others leave it out. In our tests on six compounds, our DFT code and VASP differed by 0.01 eV per atom on average in the coupling's effect on the formation energy.", "The hull is built from a list of measured and predicted phases of these elements, in the same method. Most of those were relaxed by a learned potential and then loosely by DFT, which in a few left the potential's cell as it was.", "In our tests the cohesive energies of 22 transition metals missed by 0.4 eV per atom on average, and a compound carries its elements' errors in proportion.", "Without spin–orbit coupling, which lowers free atoms of Tl, Pb, Bi and Po, the cohesive energy is too high.", "The states at the Fermi level are averaged over about 0.1 eV.", "A label such as Tl1 counts that element's sites, in the structure's order.", "The formation energy is relative to double hcp La, fcc Rh and hcp Tl.", "Our list of phases has no other structure of this formula, so none was compared."], "values": {"formation_energy_eV_per_atom": -0.346, "energy_above_hull_meV_per_atom": 0, "cohesive_energy_eV_per_atom": 3.07, "band_gap_eV": 0.0, "states_at_fermi_level_per_eV_per_atom": 0.44, "unenhanced_sommerfeld_coefficient_mJ_per_K2_per_mol_of_atoms": 1.03, "density_g_per_cm3": 11.28, "volume_Å3_per_atom": 26.97, "magnetic_order": "none", "formation_energy_with_spin_orbit_eV_per_atom": -0.382, "band_gap_with_spin_orbit_eV": 0.0, "states_at_fermi_level_with_spin_orbit_per_eV_per_atom": 0.49, "dimensions_of_bonding": 3, "is_polar": false, "nearest_neighbours_Å": {"Rh–Tl": 2.85, "Tl–Tl": 3.03, "La–Tl": 3.36}, "neighbours": {"La": "12 Tl (4 at 3.36, 4 at 3.42 and 4 at 3.48 Å)", "Rh": "8 Tl at 2.85 Å [cube]", "Tl1": "8 Tl (4 at 3.40 and 4 at 3.42 Å) and 4 La at 3.48 Å [cuboctahedron]", "Tl2": "8 Tl (4 at 3.40 and 4 at 3.44 Å) and 4 La at 3.42 Å [cuboctahedron]", "Tl3": "2 Rh at 2.85 Å, 7 Tl (1 at 3.03, 4 at 3.42 and 2 at 3.44 Å) and 2 La at 3.36 Å"}, "shortest_distances_of_other_pairs_Å": {"La–Rh": 3.86}, "lowest_mixture_of_other_formulas": [{"formula": "LaRhTl5", "space_group": "P4/mmm", "share_of_atoms": 0.636, "formation_energy_eV_per_atom": -0.294, "structure_is_by_analogy": true}, {"formula": "LaTl3", "space_group": "Pm-3m", "share_of_atoms": 0.364, "formation_energy_eV_per_atom": -0.429, "structure_is_from": "the Materials Project"}], "energy_above_that_mixture_meV_per_atom": -3}, "structure": {"cell": {"a": 4.83, "c": 12.714}, "sites": [["La", "2g", 0, 0, 0.3033], ["Rh", "1a", 0, 0, 0], ["Tl", "2e", 0, 0.5, 0.5], ["Tl", "2h", 0.5, 0.5, 0.3121], ["Tl", "4i", 0, 0.5, 0.1191]], "relaxed_in": "r²SCAN", "before_relaxation": {"source": "a guess, made by putting other elements into another crystal's structure, and relaxing or resizing it with learned potentials", "space_group": "P4/mmm", "cell": {"a": 4.834, "c": 12.666}, "sites": [["La", "2g", 0, 0, 0.3028], ["Rh", "1a", 0, 0, 0], ["Tl", "2e", 0, 0.5, 0.5], ["Tl", "2h", 0.5, 0.5, 0.3118], ["Tl", "4i", 0, 0.5, 0.1206]]}}, "notes_on_the_results": {"notes": ["The relaxed crystal is itself among the listed phases, one built by analogy with a form of La₂RhIn₈.", "No lower state came from starting with parallel or opposed spins."]}, "run_times": {"relaxation_and_ground_state": ["The learned potential PET-MAD, first guess at the structure, which DFT may not use (11 atoms): 14 s on 4 vCPUs (AMD EPYC).", "Our DFT code, r²SCAN single point, 7 runs (11 atoms): from 7 s (32 k-points, spin-polarised) to 35 s (300 k-points) on 4 vCPUs, summing to 2.0 min.", "Our DFT code, r²SCAN single point, 3 runs (22 atoms, spin-polarised, light settings): from 8 s (75 k-points) to 14 s (64 k-points) on 16 vCPUs (Intel Xeon), summing to 35 s.", "Our DFT code, r²SCAN relaxation (11 atoms, 128 k-points, 4 steps): 11 s on 16 vCPUs (Intel Xeon).", "Our DFT code, r²SCAN single point with band energies (11 atoms, 144 k-points, bands at 102 k-points): 9 s on 16 vCPUs (Intel Xeon).", "Our DFT code, r²SCAN single point with density of states (11 atoms, 72 k-points, 576-point k-mesh for the density of states): 23 s on 4 vCPUs (Intel Xeon).", "Our DFT code, r²SCAN+SOC single point with density of states (11 atoms, 72 k-points, 576-point k-mesh for the density of states): 29 s on 16 vCPUs (Intel Xeon).", "Together these used 33 vCPU-minutes."]}}